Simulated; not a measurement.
{"formula": "RbCu2I3", "space_group": "Cmcm", "property": "effective masses", "method": {"name": "r²SCAN+rVV10 without spin–orbit coupling or phonons, as the bare bands' conductivity masses, averaged over each edge's carriers at 300 K", "program": "The DFT code and BoltzTraP2 26.3.1", "known_error": "We have no test on bands as narrow as its holes', whose masses depend strongly on the functional, and whose real carriers often hop as small polarons, while in our tests the electrons' masses of 12 semiconductors were 8% off HSE06's."}, "notes": ["A carrier's mass is the harmonic mean over directions.", "The distance to the next band is the least at one k-point, among the states within 0.1 eV of the edge.", "Spin–orbit coupling on its heavy atoms can change the masses markedly.", "The remaining notes are on the crystal's structure and ground state.", "A real form can lie above another if it is made at high pressure or temperature. DFT can also misrank two forms, as r²SCAN puts rutile above anatase, and hcp Co above bcc.", "r²SCAN binds monovalent Cu in halides too weakly against divalent Cu and the metal, by 0.3 to 0.5 eV for each Cu atom in our tests against measurement. So it makes the real CuCl, CuBr and CuI unstable, and halides with less Cu too stable.", "r²SCAN+rVV10 puts Cu's and Ag's filled d levels too high, so such a compound's gap is typically 1 to 2 eV too narrow, and can close.", "With spin–orbit coupling a gap in r²SCAN+rVV10 is usually too narrow, so it needn't be nearer the real one than the gap without."], "caution": "The crystal's structure or ground state is in some doubt; see the notes after the results.", "values": {"electron_mass_mₑ": 0.28, "electron_masses_by_direction_mₑ": {"along a": 0.26, "along b": 0.26, "along c": 0.33}, "electron_density_of_states_mass_mₑ": 0.27, "effective_density_of_conduction_states_at_300_K_per_cm3": 3.6e+18, "conduction_bottom_at": "Γ", "distance_to_the_next_conduction_band_eV": 0.35, "hole_mass_mₑ": 6.7, "hole_masses_by_direction_mₑ": {"along c": 4.9, "along b": 7.3, "along a": 9.2}, "hole_density_of_states_mass_mₑ": 6.1, "effective_density_of_valence_states_at_300_K_per_cm3": 3.8e+20, "valence_top_at": "Γ", "distance_to_the_next_valence_band_eV": 0.0}, "structure": {"cell": {"a": 11.054, "b": 13.493, "c": 5.314}, "sites": [["Rb", "4c", 0, 0.1927, 0.25], ["Cu", "8e", 0.3377, 0, 0], ["I", "4c", 0, 0.612, 0.25], ["I", "8g", 0.2117, 0.8716, 0.25]], "relaxed_in": "r²SCAN+rVV10", "starting_structure": "a calculated one from the Materials Project"}, "ground_state": {"method": "r²SCAN+rVV10", "program": "dft", "energy_above_hull_meV_per_atom": 11, "magnetic_order": "none"}, "notes_on_the_results": {"notes": ["The remaining notes are on the crystal's structure and ground state.", "Another structure of this formula, one from the Materials Project in space group Pnma, lies 6 meV per atom below the crystal."]}, "run_times": {"this_property": ["r²SCAN+rVV10 single point with band energies, 6 runs (12 atoms, 24 k-points): from 10 s (bands at 30 k-points) to 44 s (bands at 86 k-points) on 16 vCPUs (AMD EPYC), summing to 2.4 min.", "BoltzTraP2, band interpolation and Boltzmann transport (12 atoms, 10 bands, 423 irreducible k-points): 13 s on 4 vCPUs (AMD EPYC).", "Together these used 39 vCPU-minutes."]}}